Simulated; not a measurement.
{"formula": "DyRu4B4", "space_group": "I4_1/acd", "property": "electric field gradients and quadrupole couplings", "method": {"name": "r²SCAN", "program": "our DFT code", "known_error": "In our tests on 74 crystals, 83 quadrupole couplings of various elements lay typically 10% from the measured ones, and within 25% four times in five, though small ones can be far off."}, "notes": ["The gradients are for atoms at rest. Vzz is the tensor's principal value of largest size. A coupling is the size of eQVzz/h, for the isotope's tabulated quadrupole moment Q (Stone, IAEA, INDC(NDS)-0833, 2021).", "In our tests on five metals of lanthanides with 4f in the core, each relaxed in both codes, our DFT code's and VASP's gradients at atoms other than the lanthanide and Pt differed by up to a quarter, and small ones and their asymmetries by more.", "Any hyperfine field from the 4f moments of Dy is left out.", "The remaining notes are on the crystal's structure and ground state.", "Dy is calculated as trivalent, with its 4f electrons held in the core, so their moment and levels are left out. Its PAW file is pslibrary's, regenerated with an added f projector that was set by agreement with VASP."], "caution": "Some of these results are doubtful; see the notes after them.", "structure": {"origin_choice": 2, "cell": {"a": 7.441, "c": 14.978}, "sites": [["Dy", "8b", 0, 0.25, 0.125], ["Ru", "32g", 0.1153, 0.1018, 0.4366], ["B", "32g", 0.1411, 0.0828, 0.2936]], "relaxed_in": "r²SCAN", "starting_structure": "a calculated one from the Materials Project"}, "values": {"sites": {"Dy": {"Vzz_1e21_V_per_m2": null}, "Ru": {"Vzz_1e21_V_per_m2": -5.67, "asymmetry": 0.87, "isotope": "101Ru", "quadrupole_coupling_size_MHz": 63.1, "highest_NQR_line_MHz": 17.0}, "B": {"Vzz_1e21_V_per_m2": 0.42, "asymmetry": 0.8, "Vzz_axis": "at 64° to its shortest bond (to B)", "isotope": "11B", "quadrupole_coupling_size_MHz": 0.415, "highest_NQR_line_MHz": 0.229}}}, "ground_state": {"method": "r²SCAN", "program": "our DFT code", "energy_above_hull_meV_per_atom": 0, "magnetic_order_without_4f_moments": "none"}, "notes_on_the_results": {"notes": ["In 10²¹ V/m², Vzz comes out as −7.15 (asymmetry 0.19) at Dy. That isn't given as a value, since the 4f electrons are frozen as a round shell, which leaves out their own gradient.", "By Löwdin's projections, B's p orbital along the axis of Vzz holds 0.83 electrons, and the two across it 0.86 each on average. These counts move charge from anions to cations, so they compare only between sites with like neighbours, and to about 0.03 electron. In our tests an imbalance of under 0.2 electron followed the gradient poorly.", "At Ru, a coarser mesh of k-points may change the gradient by up to a quarter, or by 0.04 × 10²¹ V/m² where it is small.", "Where the asymmetry is near 1, Vzz's sign and axis say little."]}, "run_times": {"this_property": ["Our DFT code, r²SCAN single point with electric field gradients, 2 runs (36 atoms): 15 s (245 k-points) and 15 s (147 k-points) on 16 vCPUs (AMD EPYC).", "Our DFT code, r²SCAN single point (36 atoms, 245 k-points): 25 s on 16 vCPUs (AMD EPYC).", "Together these used 15 vCPU-minutes."]}}